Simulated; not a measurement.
{"what": "Decomposition of CH3CH(CH3)CH3 in the gas", "formula": "C4H10", "about": "The first step by which one uncharged molecule falls into two, in the gas, which competes with atomic layer deposition. Routes of several steps, chains of radicals, reactions between molecules and those on surfaces weren't searched, and any of them can be far faster. The molecule is a precursor, a co-reactant or a possible by-product of a cycle that deposits a conductor, and may never have been made. Formulas show which atoms are joined, and no multiple bonds.", "method": {"program": "The DFT code, in Gaussian basis sets, with all electrons and scalar relativity (X2C), but for the values that are marked as in plane waves.", "search": "The learned potential OrbMol-v2 searched each species' shapes, conformers and spins. It also ranked the breaking of every bond outside a ring, and the usual eliminations, in which an atom or group moves through a ring of up to six to another that then leaves. It sought the saddles of up to six with low products. DFT followed the loss of each ligand from a metal, and what the potential found likeliest of the rest. Retro-ene steps, those that break two bonds of a ring, and most within one alkyl group weren't searched.", "structures": "The lowest few forms of each low spin, and the saddles, were relaxed in PBE0-D3(BJ), which also gave the harmonic vibrations. That used x2c-TZVPPall on C and H, and the energies' basis on other atoms.", "energies": "Single points on those structures, each with a search for lower electronic states, in x2c-TZVPPall (quadruple zeta from K on) with added diffuse functions, and with no counterpoise correction. Open shells are unrestricted, and so is a singlet where that lowers it. Each species has the spin that is lowest in ωB97M-V, which is the main method, and a saddle has the molecule's. ωB97M(2) is a double hybrid, which can fail badly for a partly filled d shell.", "CCSD(T)": "On restricted Hartree–Fock orbitals, in x2c-TZVPPall, plus MP2's change on going to x2c-QZVPPall with added diffuse functions. Hf to Hg instead have cc-pwCVTZ-PP and cc-pwCVQZ-PP, with core potentials. The valence is correlated, with any shells just under it. It isn't extrapolated to a complete basis.", "plane_waves": "Four functionals that are used on metals' surfaces are shown for comparison, and enter no rate. They are PAW single points on the same structures and spins, with 10 Å or more between periodic images, and cutoffs centred on 510 or 570 eV. RPBE has no dispersion, and optB88-vdW is close kin to rev-vdW-DF2, so their agreement shows little.", "thermal_terms": "An ideal gas of rigid rotors with unscaled harmonic vibrations, in one conformer. The entropy of modes under about 100 cm⁻¹ is damped by Grimme's formula. All the methods share these terms, and the spin–orbit shift.", "charges_and_bond_orders": "Intrinsic charges come from the DFT code's own form of intrinsic atomic orbitals, and bond orders are Wiberg–Mayer indices in similar orbitals.", "rates": "A channel with a saddle has transition-state theory's rate, with no tunnelling. One without is a rough ceiling, as no path was calculated: the equilibrium constant, times the rate at which its products would rejoin at every collision of hard spheres 5 Å across. That ceiling and kT/h cap every channel. A barrier to rejoining, a change of spin or the need to line up can make the real rate lower by powers of ten. Each is then slowed to 100 Pa of N2 by Lindemann and Hinshelwood's formula, with strong collisions and harmonic states. They're forward rates alone, and an error of 10 kJ/mol changes one 8-fold at 300 °C. The shared entropies' error can be tenfold too, and isn't in the spread."}, "check_against_measurements": "On 36 measured main-group bond enthalpies (nearly all to H, halogens or alkyls, and none of them to Ga or In), ωB97M-V is off by a mean of 10 kJ/mol (3.1%), and passes the marks that were set beforehand. Against 5 measured rates of silanes' and aluminium alkyls' eliminations at high pressure, the rates were off by a mean factor of 18.1 in ωB97M-V, 19.8 in PBE0-D3(BJ) and 86.0 in r²SCAN-D4. As free-energy barriers, in ωB97M-V, 8 differences between them of over 0.2 eV (0.68 on average) were 29% off, and 100% had the right sign. So ωB97M-V missed our pass mark (tenfold, with differences under 50% off and 85% right in sign). No transition metal's rate was checked, nor the slowing at low pressure.", "searched": {"starts_of_the_molecule": 16, "channels_ranked_by_the_learned_potential": 4, "saddles_sought": 1, "saddles_that_it_found": 0}, "doubts": ["Some of these results are doubtful; see the notes after them."], "channels": [{"reaction": "CH3CH(CH3)CH3 → CH3CHCH3 + CH3", "how": "a covalent bond breaks", "products_less_the_molecule": {"enthalpy_at_298_K_kJ_per_mol": {"ωB97M-V": 367.6, "PBE0-D3(BJ)": 353.7, "r²SCAN-D4": 327.4, "ωB97M(2)": 374.7, "CCSD(T)": 366.7}, "agreement": "They agree on its sign, and span 47 kJ/mol, or 13% of ωB97M-V's.", "the_same_in_plane_waves": {"rev-vdW-DF2": 356.8, "r²SCAN+rVV10": 329.4, "optB88-vdW": 348.9, "RPBE": 317.9}, "PBE0-D3(BJ)_entropy_at_298_K_and_1_bar_J_per_mol_K": 189}, "ceiling_on_the_forward_rate_at_300_°C": {"log10_per_s_in_100_Pa_of_N2": {"ωB97M-V": -13.6, "PBE0-D3(BJ)": -12.3, "r²SCAN-D4": -9.9, "ωB97M(2)": -14.2, "CCSD(T)": -13.5}, "in_ωB97M-V": {"at_high_pressure": {"log10_per_s": -13.6, "Arrhenius_energy_kJ_per_mol": 367, "log10_of_the_prefactor_per_s": 19.9}, "log10_of_the_share_of_10_Pa_of_this_reactant_that_this_step_alone_would_split_at_equilibrium": -9.8}}}, {"reaction": "CH3CH(CH3)CH3 → CH3C(CH3)CH3 + H", "how": "a covalent bond breaks", "products_less_the_molecule": {"enthalpy_at_298_K_kJ_per_mol": {"ωB97M-V": 400.8, "PBE0-D3(BJ)": 381.4, "r²SCAN-D4": 374.7, "ωB97M(2)": 406.5, "CCSD(T)": 405.4}, "agreement": "They agree on its sign, and span 32 kJ/mol, or 8% of ωB97M-V's.", "the_same_in_plane_waves": {"rev-vdW-DF2": 391.9, "r²SCAN+rVV10": 375.1, "optB88-vdW": 388.8, "RPBE": 365.3}, "PBE0-D3(BJ)_entropy_at_298_K_and_1_bar_J_per_mol_K": 135}, "ceiling_on_the_forward_rate_at_300_°C": {"log10_per_s_in_100_Pa_of_N2": {"ωB97M-V": -18.8, "PBE0-D3(BJ)": -17.1, "r²SCAN-D4": -16.5, "ωB97M(2)": -19.3, "CCSD(T)": -19.2}, "in_ωB97M-V": {"at_high_pressure": {"log10_per_s": -18.8, "Arrhenius_energy_kJ_per_mol": 402, "log10_of_the_prefactor_per_s": 17.8}, "log10_of_the_share_of_10_Pa_of_this_reactant_that_this_step_alone_would_split_at_equilibrium": -12.7}}}, {"reaction": "CH3CH(CH3)CH3 → CH3C(CH2)CH3 + H2", "how": "an elimination", "products_less_the_molecule": {"enthalpy_at_298_K_kJ_per_mol": {"ωB97M-V": 121.8, "PBE0-D3(BJ)": 131.0, "r²SCAN-D4": 120.3, "ωB97M(2)": 123.6, "CCSD(T)": 118.9}, "agreement": "They agree on its sign, and span 12 kJ/mol, or 10% of ωB97M-V's.", "the_same_in_plane_waves": {"rev-vdW-DF2": 106.8, "r²SCAN+rVV10": 121.5, "optB88-vdW": 103.7, "RPBE": 97.9}, "PBE0-D3(BJ)_entropy_at_298_K_and_1_bar_J_per_mol_K": 127}, "saddle": "In 48 tries the learned potential found no saddle that joins these, which doesn't show that there is none. It has no rate."}], "these_channels_together": {"conditions": "10 Pa of the vapour in 100 Pa of N2. In ωB97M-V at 300 °C the fastest is CH3CH(CH3)CH3 → CH3CHCH3 + CH3, which has only a ceiling. It's for single molecules, with no oligomer counted.", "fastest_of_them_at_300_°C": "the same in every method", "log10_of_the_ceiling_on_the_forward_rate_per_s": {"100 °C": {"ωB97M-V": -31.5, "PBE0-D3(BJ)": -29.6, "r²SCAN-D4": -25.9, "ωB97M(2)": -32.5, "CCSD(T)": -31.4}, "200 °C": {"ωB97M-V": -20.7, "PBE0-D3(BJ)": -19.1, "r²SCAN-D4": -16.2, "ωB97M(2)": -21.4, "CCSD(T)": -20.6}, "300 °C": {"ωB97M-V": -13.6, "PBE0-D3(BJ)": -12.3, "r²SCAN-D4": -9.9, "ωB97M(2)": -14.2, "CCSD(T)": -13.5}, "400 °C": {"ωB97M-V": -8.6, "PBE0-D3(BJ)": -7.5, "r²SCAN-D4": -5.5, "ωB97M(2)": -9.2, "CCSD(T)": -8.6}}, "spread_across_methods_in_powers_of_ten": {"100 °C": 6.6, "200 °C": 5.2, "300 °C": 4.3, "400 °C": 3.6}, "°C_at_which_the_ceiling_on_the_forward_rate_reaches_0.01_per_s": {"ωB97M-V": 605, "PBE0-D3(BJ)": 575, "r²SCAN-D4": 510, "ωB97M(2)": 625, "CCSD(T)": 605}, "°C_at_which_CH3CH(CH3)CH3 → CH3CHCH3 + CH3_alone_would_split_1%_of_10_Pa_of_its_reactant_at_equilibrium": {"ωB97M-V": 795, "PBE0-D3(BJ)": 755, "r²SCAN-D4": 680, "ωB97M(2)": "over 800", "CCSD(T)": 795}}, "species": [{"species": "CH3CH(CH3)CH3", "spin_in_ωB97M-V": "singlet", "in_PBE0-D3(BJ)": {"bond_lengths_Å": {"C–H": [1.09, 1.1], "C–C": [1.52]}, "dipole_moment_D": 0.14, "highest_filled_level_eV": -8.97, "orbital_gap_eV": 8.84, "zero_point_energy_kJ_per_mol": 345.4, "entropy_at_298_K_J_per_mol_K": 293, "atoms_Å": "C 0.000 0.000 0.000; H 0.652 0.873 0.078; H -0.962 0.338 -0.397; H 0.439 -0.683 -0.731; C -0.188 -0.676 1.350; H 0.797 -0.997 1.708; C -1.067 -1.911 1.221; H -0.646 -2.627 0.511; H -1.185 -2.418 2.181; H -2.064 -1.637 0.865; C -0.764 0.296 2.368; H -0.125 1.174 2.487; H -1.752 0.645 2.051; H -0.877 -0.173 3.348"}}, {"species": "CH3", "spin_in_ωB97M-V": "doublet", "in_PBE0-D3(BJ)": {"bond_lengths_Å": {"C–H": [1.08]}, "atoms_Å": "C 0.000 0.000 0.000; H 0.208 0.568 0.894; H -0.318 -1.029 0.076; H 0.110 0.460 -0.970"}}, {"species": "CH3CHCH3", "spin_in_ωB97M-V": "doublet", "in_PBE0-D3(BJ)": {"bond_lengths_Å": {"C–H": [1.08, 1.09, 1.1], "C–C": [1.48]}, "atoms_Å": "C 0.000 0.000 0.000; H 0.983 -0.207 -0.439; H -0.276 -0.847 0.629; H 0.144 0.864 0.668; C -1.012 0.274 -1.046; H -2.031 -0.060 -0.892; C -0.725 1.225 -2.144; H -0.681 2.265 -1.784; H -1.482 1.189 -2.928; H 0.250 1.025 -2.601"}}, {"species": "CH3C(CH3)CH3", "spin_in_ωB97M-V": "doublet", "in_PBE0-D3(BJ)": {"bond_lengths_Å": {"C–H": [1.09, 1.1], "C–C": [1.49]}, "atoms_Å": "C 0.000 0.000 0.000; H -0.003 -0.245 1.065; H 0.578 0.934 -0.104; H 0.562 -0.774 -0.530; C -1.377 0.144 -0.535; C -2.396 0.835 0.294; H -2.284 1.932 0.247; H -3.411 0.612 -0.042; H -2.314 0.560 1.349; C -1.582 0.074 -2.004; H -1.312 1.023 -2.499; H -0.964 -0.702 -2.463; H -2.626 -0.122 -2.259"}}, {"species": "H", "spin_in_ωB97M-V": "doublet"}, {"species": "CH3C(CH2)CH3", "spin_in_ωB97M-V": "singlet", "in_PBE0-D3(BJ)": {"bond_lengths_Å": {"C–H": [1.08, 1.09], "C–C": [1.33, 1.5]}, "atoms_Å": "C 0.000 0.000 0.000; H -0.482 0.463 -0.853; H 0.556 0.648 0.667; C -0.087 -1.308 0.218; C 0.572 -1.965 1.389; H 1.279 -2.731 1.056; H -0.168 -2.475 2.014; H 1.108 -1.246 2.008; C -0.849 -2.218 -0.691; H -1.301 -1.676 -1.521; H -1.642 -2.738 -0.144; H -0.194 -2.993 -1.101"}}, {"species": "H2", "spin_in_ωB97M-V": "singlet", "in_PBE0-D3(BJ)": {"bond_lengths_Å": {"H–H": [0.74]}, "atoms_Å": "H 0.000 0.000 0.000; H -0.017 0.678 -0.309"}}], "relaxed_again_in_plane_waves": {"method": "From the same search, relaxed in rev-vdW-DF2 with the spin held, and with vibrations by finite differences. Its entropy is harmonic, at 1 bar, with softer modes raised to 50 cm⁻¹.", "species": [{"species": "CH3CH(CH3)CH3", "in_rev-vdW-DF2": {"spin": "singlet", "entropy_at_298_K_J_per_mol_K": 294, "wavenumbers_cm⁻¹_(imaginary_as_negative)": "212 256 256 358 358 422 787 897 897 927 952 953 1159 1159 1172 1312 1312 1351 1351 1380 1430 1438 1438 1456 1456 1464 2902 2928 2928 2935 2990 2990 2998 3002 3005 3005"}}]}, "notes_on_the_results": {"doubts": ["The total lacks CH3CH(CH3)CH3 → CH3C(CH2)CH3 + H2, which has no rate but may be faster."]}, "run_times": ["search over shapes, conformers and spins, with the learned potential OrbMol-v2, 6 runs (2 to 14 atoms): 13 to 28 s each on 4 vCPUs (AMD EPYC, Intel Xeon).", "rev-vdW-DF2 relaxations and vibrations in plane waves, in the DFT code (14 atoms): 576 s on 8 vCPUs (AMD EPYC).", "single points in four functionals in plane waves, in the DFT code, 8 runs (1 to 14 atoms): 44 to 126 s each on 8 vCPUs (AMD EPYC).", "PBE0-D3(BJ) relaxations and vibrations, in the DFT code, 7 runs (1 to 14 atoms): 3 to 48 s each on 4 vCPUs (AMD EPYC).", "single points in four functionals, with PBE0's charges and bond orders, in the DFT code, 7 runs (1 to 14 atoms): 4 to 55 s each on 4 vCPUs (AMD EPYC).", "survey of the ways to fall apart, with the learned potential OrbMol-v2 (14 atoms): 18 s on 4 vCPUs (AMD EPYC).", "CCSD(T) in a triple-zeta basis, and MP2 in a quadruple-zeta one, in the DFT code (14 atoms): 16 s on 16 vCPUs (AMD EPYC).", "CCSD(T) in a triple-zeta basis, and MP2 in a quadruple-zeta one, in the DFT code, 3 runs (1 to 4 atoms): 2 to 4 s each on 4 vCPUs (AMD EPYC).", "CCSD(T) in a triple-zeta basis, and MP2 in a quadruple-zeta one, in the DFT code, 3 runs (10 to 13 atoms): 16 to 74 s each on 8 vCPUs (AMD EPYC).", "search for a saddle point, with the learned potential OrbMol-v2 (14 atoms): 226 s on 4 vCPUs (AMD EPYC)."]}